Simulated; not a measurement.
{"formula": "Cu6TeSe2", "space_group": "C2/c", "property": "electric field gradients and quadrupole couplings", "method": {"name": "r²SCAN", "program": "dft", "known_error": "In our tests on 74 crystals, 83 quadrupole couplings of various elements lay typically 10% from the measured ones, and within 25% four times in five, though small ones can be far off."}, "notes": ["The gradients are for atoms at rest. Vzz is the tensor's principal value of largest size. A coupling is the size of eQVzz/h, for the isotope's tabulated quadrupole moment Q (Stone, IAEA, INDC(NDS)-0833, 2021). A site's number counts its element's sites in the structure's order.", "Spin–orbit coupling is left out, which can move the gradients at and beside Te. In our tests it moved some heavy elements' by next to nothing, and Bi's in Bi₂Se₃ by over half.", "The remaining notes are on the crystal's structure and ground state.", "r²SCAN puts Cu's and Ag's filled d levels too high, so such a compound's gap is typically 0.6 to 1.1 eV too narrow, and can close."], "caution": "Some of these results are doubtful; see the notes after them.", "values": {"sites": {"Cu1": {"Vzz_1e21_V_per_m2": -4.19, "asymmetry": 0.99, "isotope": "63Cu", "quadrupole_coupling_size_MHz": 22.3, "highest_NQR_line_MHz": 12.9}, "Cu2": {"Vzz_1e21_V_per_m2": -2.8, "asymmetry": 0.29, "Vzz_axis": "towards a neighbouring Te", "isotope": "63Cu", "quadrupole_coupling_size_MHz": 14.9, "highest_NQR_line_MHz": 7.54}, "Cu3": {"Vzz_1e21_V_per_m2": 2.72, "asymmetry": 0.57, "Vzz_axis": "at 81° to its shortest bond (to Se)", "isotope": "63Cu", "quadrupole_coupling_size_MHz": 14.5, "highest_NQR_line_MHz": 7.62}, "Te": {"Vzz_1e21_V_per_m2": -18.7, "asymmetry": 0.7}, "Se": {"Vzz_1e21_V_per_m2": -13.2, "asymmetry": 0.42}}}, "structure": {"cell": {"a": 12.254, "b": 7.42, "c": 8.099, "beta": 121.17}, "sites": [["Cu", "8f", 0.0745, 0.0061, 0.4414], ["Cu", "8f", 0.1016, 0.2266, 0.7256], ["Cu", "8f", 0.1297, 0.3256, 0.064], ["Te", "4e", 0, 0.488, 0.25], ["Se", "8f", 0.1916, 0.0655, 0.2819]], "relaxed_in": "r²SCAN", "starting_structure": "a calculated one from the Alexandria database"}, "ground_state": {"method": "r²SCAN", "program": "dft", "energy_above_hull_meV_per_atom": 87, "magnetic_order": "none"}, "notes_on_the_results": {"notes": ["By Löwdin's projections, Cu1's d orbitals hold 9.82 electrons, and dxy + dx²−y² − (dxz + dyz)/2 − dz² is +0.03, with z along the axis of Vzz; Cu2's d orbitals hold 9.81 electrons, and dxy + dx²−y² − (dxz + dyz)/2 − dz² is +0.09, with z along the axis of Vzz; Cu3's d orbitals hold 9.81 electrons, and dxy + dx²−y² − (dxz + dyz)/2 − dz² is −0.05, with z along the axis of Vzz. These counts move charge from anions to cations, so they compare only between sites with like neighbours, and to about 0.03 electron. A positive imbalance makes Vzz more positive, but uneven p orbitals, which aren't counted, often outweigh it.", "Where the asymmetry is near 1, Vzz's sign and axis say little."]}, "run_times": {"this_property": ["r²SCAN single point with electric field gradients (18 atoms, 120 k-points): 16 s on 16 vCPUs (AMD EPYC).", "r²SCAN single point (18 atoms, 120 k-points): 24 s on 16 vCPUs (AMD EPYC).", "Together these used 11 vCPU-minutes."]}}